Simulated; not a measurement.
{"formula": "LaZrSb3", "space_group": "Pbcm", "property": "electric field gradients and quadrupole couplings", "method": {"name": "r²SCAN+rVV10", "program": "dft", "known_error": "In our tests on 74 crystals, 83 quadrupole couplings of various elements lay typically 10% from the measured ones, and within 25% four times in five, though small ones can be far off."}, "notes": ["The gradients are for atoms at rest. Vzz is the tensor's principal value of largest size. A coupling is the size of eQVzz/h, for the isotope's tabulated quadrupole moment Q (Stone, IAEA, INDC(NDS)-0833, 2021). A site's number counts its element's sites in the structure's order.", "Spin–orbit coupling is left out, which can move the gradients at and beside Sb. In our tests it moved some heavy elements' by next to nothing, and Bi's in Bi₂Se₃ by over half."], "caution": "Some of these results are doubtful; see the notes after them.", "structure": {"cell": {"a": 13.775, "b": 6.364, "c": 6.437}, "sites": [["La", "4d", 0.1817, 0.0107, 0.25], ["Zr", "4c", 0.5866, 0.25, 0], ["Sb", "4c", 0.9975, 0.25, 0], ["Sb", "4d", 0.2689, 0.5089, 0.25], ["Sb", "4d", 0.4196, 0.1241, 0.25]], "relaxed_in": "r²SCAN+rVV10", "starting_structure": "a calculated one from the Alexandria database"}, "values": {"sites": {"La": {"Vzz_1e21_V_per_m2": -4.68, "asymmetry": 0.05, "isotope": "139La", "quadrupole_coupling_size_MHz": 23.3, "highest_NQR_line_MHz": 4.99}, "Zr": {"Vzz_1e21_V_per_m2": -7.41, "asymmetry": 0.02, "isotope": "91Zr", "quadrupole_coupling_size_MHz": 31.5, "highest_NQR_line_MHz": 9.46}, "Sb1": {"Vzz_1e21_V_per_m2": -40.8, "asymmetry": 0.04, "Vzz_axis": "along a", "isotope": "121Sb", "quadrupole_coupling_size_MHz": 535, "highest_NQR_line_MHz": 161}, "Sb2": {"Vzz_1e21_V_per_m2": 21.1, "asymmetry": 0.24, "Vzz_axis": "towards a neighbouring Sb", "isotope": "121Sb", "quadrupole_coupling_size_MHz": 277, "highest_NQR_line_MHz": 82.2}, "Sb3": {"Vzz_1e21_V_per_m2": 16.1, "asymmetry": 0.44, "Vzz_axis": "towards a neighbouring Sb", "isotope": "121Sb", "quadrupole_coupling_size_MHz": 211, "highest_NQR_line_MHz": 61.1}}}, "ground_state": {"method": "r²SCAN+rVV10", "program": "dft", "energy_above_hull_meV_per_atom": 76, "magnetic_order": "none"}, "notes_on_the_results": {"notes": ["By Löwdin's projections, Sb1's p orbital along the axis of Vzz holds 1.39 electrons, and the two across it 1.00 each on average; Sb2's p orbital along the axis of Vzz holds 1.11 electrons, and the two across it 1.30 each on average; Sb3's p orbital along the axis of Vzz holds 1.08 electrons, and the two across it 1.23 each on average. These counts move charge from anions to cations, so they compare only between sites with like neighbours, and to about 0.03 electron. In our tests such counts followed large changes of a gradient, but not always those of about 10%.", "At La and Zr, a coarser mesh of k-points may change the gradient by up to a quarter, or by 0.04 × 10²¹ V/m² where it is small."]}, "run_times": {"this_property": ["r²SCAN+rVV10 single point with electric field gradients, 2 runs (20 atoms): 33 s (168 k-points) and 62 s (360 k-points) on 16 vCPUs (Intel Xeon).", "r²SCAN+rVV10 single point (20 atoms, 168 k-points): 70 s on 16 vCPUs (Intel Xeon).", "Together these used 44 vCPU-minutes."]}}